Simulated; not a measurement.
{"formula": "C16H20Cl2N4O4", "space_group": "C2", "property": "band gap", "method": {"name": "HSE06, without phonons or spin–orbit coupling, but for the values that name the coupling", "program": "dft", "known_error": "In our tests on crystals of molecules or rare-gas atoms, HSE06's gap was 2 to 4.6 eV narrower than our G₀W₀'s and 3.8 narrower than one measured band gap, though 0.3 above one edge of absorption."}, "notes": ["Coordinates of k are in the reciprocal axes of the conventional cell."], "values": {"band_gap_eV": 4.51, "gap_type": "indirect", "valence_top_at": "zone-boundary point k = (0.5, 0.5, 0)", "conduction_bottom_at": "zone-boundary point k = (0, 0, 0.5)", "least_direct_gap_eV": 4.62, "least_direct_gap_at": "zone-boundary point k = (1, 0, 0)", "band_gap_with_spin_orbit_eV": 4.51}, "structure": {"cell": {"a": 12.986, "b": 7.414, "c": 9.433, "beta": 104.64}, "sites": [["C", "4c", 0.0607, 0, 0.0337], ["C", "4c", 0.0838, 0.9925, 0.1976], ["C", "4c", 0.1194, 0.8756, 0.4199], ["C", "4c", 0.1197, 0.064, 0.433], ["C", "4c", 0.1405, 0.7627, 0.5413], ["C", "4c", 0.1417, 0.1469, 0.5697], ["C", "4c", 0.163, 0.8453, 0.6772], ["C", "4c", 0.1637, 0.034, 0.6909], ["H", "4c", -0.0023, 0.4782, 0.145], ["H", "4c", 0.0952, 0.1245, 0.0017], ["H", "4c", 0.0899, 0.7106, 0.2262], ["H", "4c", 0.0933, 0.2655, 0.2594], ["H", "4c", 0.1064, 0.476, 0.0985], ["H", "4c", 0.1395, 0.6174, 0.5295], ["H", "4c", 0.142, 0.2921, 0.5828], ["H", "4c", 0.178, 0.8514, 0.0096], ["H", "4c", 0.1791, 0.762, 0.7746], ["H", "4c", 0.182, 0.0944, 0.799], ["O", "4c", 0.0757, 0.4815, 0.1839], ["O", "4c", 0.0999, 0.8436, 0.9826], ["N", "4c", 0.097, 0.8383, 0.2722], ["N", "4c", 0.097, 0.131, 0.2912], ["Cl", "4c", 0.1655, 0.4308, 0.911]], "relaxed_in": "r²SCAN+rVV10", "starting_structure": "a measured one from the Crystallography Open Database"}, "ground_state": {"method": "r²SCAN+rVV10", "program": "dft", "energy_above_hull_meV_per_atom": 168, "band_gap_eV": 3.74, "magnetic_order": "none"}, "notes_on_the_results": {"notes": ["Spin–orbit coupling doesn't change the gap in r²SCAN on this structure, and so is taken not to change HSE06's."]}, "run_times": {"this_property": ["HSE06 single point with band energies (46 atoms, 18 k-points, bands at 5 k-points): 36 s on 16 vCPUs (Intel Xeon).", "r²SCAN single point, 2 runs (46 atoms): 9 s (3×3×3 k-mesh) and 12 s (100 k-points) on 16 vCPUs (AMD EPYC).", "r²SCAN single point with band energies, 2 runs (46 atoms, 3×3×3 k-mesh): 25 s (bands at 57 k-points) and 26 s (bands at 77 k-points) on 16 vCPUs.", "r²SCAN+SOC single point with band energies (46 atoms, 3×3×3 k-mesh, with a search for the band edges over many further k-points): 71 s on 16 vCPUs (AMD EPYC).", "Together these used 48 vCPU-minutes.", "Of these, the runs added for a study of the band edges with spin–orbit coupling (methods run: r²SCAN, r²SCAN+SOC) used 38 vCPU-minutes.", "A calculation may also rest on runs that weren't added for it."]}}